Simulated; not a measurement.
{"formula": "Cs2LiFe(CN)6", "space_group": "Fm-3m", "property": "magnetic ground state among collinear orders", "method": {"name": "r²SCAN", "program": "dft", "known_error": "On insulators without a U in our tests, it told rightly whether a magnet has a net moment or is an antiferromagnet in 124 of 135, missed measured ordered moments by 0.4 μB on average, and gave an order to 9 of 22 that really have none. Its competing phases and elements may have used one too. Put on one zero, their energies agreed within 0.13 meV per atom in nine of ten, but about one magnetic run in fifty ended in another state."}, "notes": ["The moments are spins alone, and a site's is that within a sphere whose radius is about 0.4 of its atom's shortest bond."], "caution": "Some of these results are doubtful; see the notes after them.", "structure": {"cell": {"a": 10.53}, "sites": [["Cs", "8c", 0.25, 0.25, 0.25], ["Li", "4a", 0, 0, 0], ["Fe", "4b", 0.5, 0.5, 0.5], ["C", "24e", 0.3189, 0, 0], ["N", "24e", 0.2084, 0, 0]], "relaxed_in": "r²SCAN", "starting_structure": "a measured one from the Crystallography Open Database"}, "values": {"magnetic_order": "ferromagnetic", "kind_of_order_is_decided_in_this_method": false, "net_moment_μB_per_formula_unit": 1.0, "magnetisation_T": 0.04, "site_moments_μB": {"Fe": 0.87}, "list_of_orders_from_another_structure_or_filling": [{"order": "spins opposed in half of the Fe–Fe pairs at 7.42 Å", "energy_meV_per_magnetic_atom": -219}, {"order": "spins opposed in 2/3 of the Fe–Fe pairs at 7.42 Å", "energy_meV_per_magnetic_atom": -204}, {"order": "parallel spins", "energy_meV_per_magnetic_atom": 0}, {"order": "no moments", "energy_meV_per_magnetic_atom": 275}]}, "ground_state": {"method": "r²SCAN", "program": "dft", "energy_above_hull_meV_per_atom": 117}, "notes_on_the_results": {"notes": ["By their coarse meshes of k-points, the list's energies can be several meV off.", "Learned potentials relaxed some other structures of this formula and put them higher, and DFT didn't calculate them, so one may still be lower.", "The magnetic order is undecided, since the lowest states are too close to rank with confidence. One of them has opposed spins and no net moment, and the values are for another.", "This is the lowest state found from 11 collinear starts. The list's distances and energies, per Fe, are from rougher runs with fewer k-points, on the structure to which parallel spins first relaxed. With the two compared states relaxed and with the full k-points, the best other state lies 0.9 meV per Fe higher. The gap depends on the order: in r²SCAN and on the same k-points, another state, with opposed spins and no net moment, has a gap that is 0.13 eV wider. In the list, the states at 0 and +275 are metals.", "Parallel spins gain 241 meV per Fe on leaving the crystal's symmetry, under which the electrons share a degenerate level's orbitals equally. That comes from filling some of those orbitals rather than others, together with the distortion, and mostly from the filling if the atoms hardly move.", "A distortion to a lower symmetry strains the crystal by up to 1.3% and shifts atoms by up to 0.03 Å, which is averaged out in the structure that is given.", "The list is from before parallel spins gained 241 meV per Fe, so its differences hold much of that gain, and aren't couplings of the spins.", "Without a U, the gap in r²SCAN of a compound with moments on an open d shell can be several times too narrow."]}}